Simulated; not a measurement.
{"formula": "BaNb2N4", "space_group": "Cc", "property": "phonon spectrum", "method": {"name": "harmonic phonons by finite displacements in r²SCAN", "program": "The DFT code for the forces and phonopy 4.13 for the interpolation, with our own scripts for the force constants and sums", "known_error": "In our tests of r²SCAN on insulators without moments, the highest optical frequency at Γ, without any longitudinal shift, was typically 1.3% from the measured one (91 crystals) and the entropy at 298 K 1.2% (62), with nine in ten within about 6 and 4%, but one soft polar mode was 30% too low."}, "notes": ["The force constants are from frozen waves at 6 distinct wavevectors, on a superlattice that is at least 12 Å across.", "The LO–TO splitting is from Born charges and ε∞ found by perturbation theory with r²SCAN.", "The sums over the modes are given whether or not the crystal survives to each temperature, and leave out anharmonicity and thermal expansion.", "An instability between the calculated wavevectors could be missed, as could a weak one to a uniform strain.", "The Debye temperature is that of a Debye spectrum with the same mean frequency, and can lie far from the usual one, which rests on the sound waves.", "Wavevectors q are in the reciprocal axes of the conventional cell. After ≡ comes the shortest equivalent one.", "The remaining notes are on the crystal's structure and ground state.", "The gap in r²SCAN is typically 20 to 30% too narrow, by our tests."], "caution": "Some of these results are doubtful; see the notes after them.", "structure": {"cell": {"a": 8.488, "b": 13.974, "c": 6.138, "beta": 131.95}, "sites": [["Ba", "4a", 0, 0.1119, 0], ["Nb", "4a", 0.0862, 0.434, 0.7218], ["Nb", "4a", 0.2708, 0.2239, 0.7625], ["N", "4a", 0.0292, 0.2394, 0.3504], ["N", "4a", 0.197, 0.4816, 0.5495], ["N", "4a", 0.2236, 0.3169, 0.9425], ["N", "4a", 0.2859, 0.0954, 0.912]], "relaxed_in": "r²SCAN", "starting_structure": "a calculated one from the Alexandria database"}, "values": {"has_imaginary_modes": false, "highest_frequency_cm-1": 927, "optical_frequencies_at_gamma_cm-1": [48, 73, 87, 88, 104, 118, 126, 146, 150, 168, 174, 175, 206, 212, 220, 238, 261, 298, 302, 337, 345, 356, 394, 482, 486, 524, 564, 567, 584, 587, 601, 610, 622, 636, 653, 660, 849, 867, 927], "frequencies_at_zone_boundary_cm-1": {"q = (1/2, 1/2, 1/2)": [18, 51, 54, 58, 77, 83, 89, 111, 112, 137, 153, 160, 170, 176, 186, 192, 205, 210, 243, 274, 293, 301, 335, 349, 356, 389, 481, 483, 536, 559, 568, 587, 594, 598, 609, 610, 628, 671, 807, 857, 897, 911], "q = (1, 0, 0) ≡ (0, 1, 0)": [28, 48, 54, 61, 76, 82, 87, 92, 110, 123, 147, 149, 170, 173, 188, 190, 202, 205, 248, 251, 304, 312, 343, 353, 363, 386, 476, 489, 547, 558, 574, 588, 599, 600, 615, 630, 648, 655, 806, 834, 900, 924], "q = (1/2, 1/2, 0)": [38, 45, 60, 66, 71, 81, 86, 111, 114, 122, 134, 150, 162, 170, 186, 189, 216, 238, 255, 271, 283, 319, 330, 350, 356, 372, 478, 478, 539, 553, 574, 595, 602, 608, 619, 628, 643, 667, 801, 864, 873, 923], "q = (1, 0, 1/2)": [44, 44, 71, 71, 88, 88, 99, 99, 118, 118, 154, 154, 164, 164, 189, 189, 217, 217, 266, 266, 298, 298, 338, 338, 367, 367, 479, 479, 549, 549, 571, 571, 595, 595, 630, 630, 645, 645, 847, 847, 900, 900], "q = (0, 0, 1/2)": [45, 45, 66, 66, 86, 86, 108, 108, 125, 125, 145, 145, 161, 161, 174, 174, 233, 233, 269, 269, 297, 297, 339, 339, 363, 363, 479, 479, 547, 547, 569, 569, 608, 608, 622, 622, 641, 641, 854, 854, 896, 896]}, "dispersion_cm-1": {"(ζ, 0, 0)": {"ζ = 0": [0, 0, 0, 48, 74, 87, 94, 106, 117, 126, 147, 150, 168, 175, 176, 206, 213, 220, 238, 262, 298, 302, 338, 345, 356, 394, 482, 487, 524, 567, 576, 584, 591, 610, 622, 636, 650, 653, 815, 849, 867, 927], "ζ = 1/2*": [41, 45, 61, 64, 74, 81, 84, 107, 118, 120, 131, 148, 167, 172, 182, 195, 213, 238, 257, 273, 279, 321, 332, 347, 359, 371, 478, 478, 539, 555, 575, 596, 600, 608, 620, 628, 646, 666, 797, 859, 878, 923], "ζ = 1": [28, 48, 54, 61, 76, 82, 87, 92, 110, 123, 147, 149, 170, 173, 188, 190, 202, 205, 248, 251, 304, 312, 343, 353, 363, 386, 476, 489, 547, 558, 574, 588, 599, 600, 615, 630, 648, 655, 806, 834, 900, 924]}, "(0, ζ, 0)": {"ζ = 0": [0, 0, 0, 55, 73, 88, 89, 104, 118, 126, 146, 150, 169, 174, 176, 206, 212, 220, 238, 261, 301, 302, 337, 348, 356, 394, 482, 486, 541, 564, 574, 587, 601, 602, 615, 622, 653, 660, 792, 849, 892, 927], "ζ = 1/2*": [24, 32, 35, 66, 71, 79, 88, 98, 111, 125, 149, 157, 170, 172, 178, 195, 203, 215, 243, 260, 294, 317, 338, 351, 358, 391, 479, 488, 542, 562, 574, 588, 598, 602, 615, 625, 653, 657, 797, 843, 896, 926], "ζ = 1": [28, 48, 54, 61, 76, 82, 87, 92, 110, 123, 147, 149, 170, 173, 188, 190, 202, 205, 248, 251, 304, 312, 343, 353, 363, 386, 476, 489, 547, 558, 574, 588, 599, 600, 615, 630, 648, 655, 806, 834, 900, 924]}, "(0, 0, ζ)": {"ζ = 0": [0, 0, 0, 48, 74, 87, 88, 105, 117, 126, 147, 150, 168, 175, 184, 206, 212, 220, 239, 264, 298, 302, 337, 345, 356, 394, 482, 489, 524, 567, 578, 584, 587, 610, 620, 624, 636, 659, 815, 857, 867, 927], "ζ = 1/4*": [39, 43, 53, 56, 80, 83, 91, 103, 118, 131, 138, 162, 163, 178, 179, 197, 212, 225, 242, 273, 293, 323, 327, 339, 351, 386, 481, 484, 532, 562, 564, 592, 600, 608, 620, 621, 631, 661, 819, 867, 869, 922], "ζ = 1/2": [45, 45, 66, 66, 86, 86, 108, 108, 125, 125, 145, 145, 161, 161, 174, 174, 233, 233, 269, 269, 297, 297, 339, 339, 363, 363, 479, 479, 547, 547, 569, 569, 608, 608, 622, 622, 641, 641, 854, 854, 896, 896]}}, "density_of_states": {"bin_width_cm-1": 50, "percent_of_modes": [5, 12, 10, 11, 7, 5, 7, 5, 0, 5, 3, 9, 10, 2, 0, 0, 3, 4, 2]}, "mean_frequency_cm-1": 362, "mean_frequency_by_element_cm-1": {"Ba": 86, "Nb": 253, "N": 486}, "debye_temperature_of_the_mean_frequency_K": 694, "widest_gap_cm-1": 120, "branch_groups": [{"branches": 26, "range_cm-1": [0, 394], "kinetic_energy_percent": {"N": 40, "Nb": 37, "Ba": 23}}, {"branches": 2, "range_cm-1": [476, 489], "kinetic_energy_percent": {"N": 71, "Nb": 28}}, {"branches": 10, "range_cm-1": [524, 672], "kinetic_energy_percent": {"N": 85, "Nb": 15}}, {"branches": 4, "range_cm-1": [792, 927], "kinetic_energy_percent": {"N": 95}}], "zero_point_energy_meV_per_atom": 67.3, "vibrational_free_energy_meV_per_atom": {"50 K": 67, "100 K": 64, "200 K": 51, "298 K": 31, "600 K": -66, "1000 K": -250}, "vibrational_entropy_J_per_K_mol_atoms": {"50 K": 3.1, "100 K": 7.8, "200 K": 16.3, "298 K": 23.1, "600 K": 37.8, "1000 K": 49.9}, "isochoric_heat_capacity_J_per_K_mol_atoms": {"50 K": 4.7, "100 K": 9.3, "200 K": 15.2, "298 K": 18.7, "600 K": 22.9, "1000 K": 24.1}, "isochoric_specific_heat_at_298_K_J_per_g_K": 0.346, "mean_on_site_force_constant_N_per_m": {"Ba": 78, "Nb": 542, "N": 241}, "rms_displacement_along_one_axis_at_298_K_Å": null, "rms_displacement_along_one_axis_at_0_K_Å": null, "rms_displacement_by_axis_at_298_K_Å": null}, "ground_state": {"method": "r²SCAN", "program": "dft", "energy_above_hull_meV_per_atom": 39, "magnetic_order": "none"}, "notes_on_the_results": {"notes": ["No mode is imaginary at the wavevectors that were calculated. Between them the interpolation dips to 9i cm⁻¹ in a few modes, which is probably its own error. Calculated directly at q = (1/8, 1/8, 0), where it gave 7i, the lowest mode is 12 cm⁻¹.", "The optical frequencies at Γ are without the shift of the longitudinal modes, which takes none above the highest.", "The zone's boundary is listed only where a wave doubles the cell. The softest mode there has 62% of its kinetic energy on Ba, 25% on Nb and 13% on N.", "The displacements are unsettled and may be far off, and the sums at 50 to 200 K are less sure than the rest, since they rest on the longest waves, which the interpolation makes too soft.", "The dispersion's lines are in the reciprocal axes of the conventional cell, and run from Γ up to the wave that doubles the primitive cell. A point with * is interpolated, which is least sure for the lowest branches, and can make a real mode imaginary. At ζ = 0 the longitudinal modes have their shift for that direction. Here the interpolation may well make the lowest modes too soft.", "The remaining notes are on the crystal's structure and ground state.", "The crystal lies 39 meV per atom above another structure of this formula, one from the Materials Project in space group Pa-3."]}, "run_times": {"this_property": ["r²SCAN single point, 43 runs (14 atoms, 72 k-points): 20 to 46 s each on 4 vCPUs (Intel Xeon), summing to 21 min.", "r²SCAN single point, 190 runs: from 10 s (28 atoms, 36 k-points) to 4.7 min (112 atoms, 20 k-points) on 16 vCPUs, summing to 2.7 h.", "r²SCAN DFPT permittivity and Born charges with their ground state (14 atoms, 60 k-points, further k-points of its own for the field's response): 22 s on 16 vCPUs (Intel Xeon).", "phonopy, phonon spectrum and thermal properties from given force constants (14 atoms): 14 s on 4 vCPUs (Intel Xeon).", "phonopy, phonon density of states from given force constants (14 atoms): 6 s on 4 vCPUs (Intel Xeon).", "phonopy, phonon dispersion from given force constants (14 atoms): 1 s on 4 vCPUs (Intel Xeon).", "Together these used 45 vCPU-hours."]}}